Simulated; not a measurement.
{"formula": "Hg3(SO4)2(OH)2·H2O", "space_group": "C2/c", "property": "band gap", "method": {"name": "HSE06, without phonons or spin–orbit coupling, but for the values that name the coupling", "program": "dft", "known_error": "In our tests on 150 semiconductors to which it gave 1 to 4 eV, HSE06 missed the measured gap by 0.3 eV on average, and was up to about 1 eV too narrow in ionic ones."}, "notes": ["HSE06's band edges were sought on its k-mesh, at points where the ground state's bands lie at or near their edges, and where its own levels pointed to a narrower gap. So a place that symmetry doesn't fix is usually taken from those bands, and is only rough.", "The change that spin–orbit coupling makes to the gap is from HSE06 made self-consistent with it.", "Coordinates of k are in the reciprocal axes of the conventional cell."], "structure": {"cell": {"a": 7.032, "b": 8.95, "c": 14.352, "beta": 98.94}, "sites": [["Hg", "4c", 0.25, 0.25, 0], ["Hg", "8f", 0.2525, 0.0654, 0.3509], ["H", "8f", 0.0929, 0.263, 0.7885], ["H", "8f", 0.0928, 0.3088, 0.1507], ["S", "8f", 0.221, 0.0893, 0.6045], ["O", "4e", 0, 0.6708, 0.25], ["O", "8f", 0.0863, 0.1617, 0.5297], ["O", "8f", 0.1217, 0.0033, 0.6696], ["O", "8f", 0.1382, 0.4972, 0.9363], ["O", "8f", 0.1577, 0.2887, 0.3384], ["O", "8f", 0.2226, 0.3341, 0.1383]], "relaxed_in": "r²SCAN+rVV10", "starting_structure": "a measured one from the Crystallography Open Database"}, "values": {"band_gap_eV": 3.57, "gap_type": "indirect", "valence_top_at": "near k = (0, 0.48, 0)", "conduction_bottom_at": "Γ", "least_direct_gap_eV": 3.68, "least_direct_gap_at": "Γ", "band_gap_with_spin_orbit_eV": 3.53, "least_direct_gap_with_spin_orbit_eV": 3.6}, "ground_state": {"method": "r²SCAN+rVV10", "program": "dft", "energy_above_hull_meV_per_atom": 0, "band_gap_eV": 2.33, "band_gap_with_spin_orbit_eV": 2.29, "magnetic_order": "none"}, "run_times": {"this_property": ["HSE06 single point with band energies, 2 runs (40 atoms): 18 s (9 k-points, bands at 1 k-point) and 58 s (30 k-points, bands at 5 k-points) on 16 vCPUs (AMD EPYC).", "HSE06+SOC single point with band energies (40 atoms, 9 k-points, bands at 1 k-point): 80 s on 32 vCPUs (AMD EPYC).", "Together these used 63 vCPU-minutes."]}}